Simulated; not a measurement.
{"formula": "RbSmP4O12", "space_group": "C2/c", "property": "Bader charges", "method": {"name": "r²SCAN, with Bader's analysis of the density", "program": "our DFT code", "known_error": "In our tests on ten compounds of lanthanides with 4f in the core, our DFT code's charge on the lanthanide was 0.03 to 0.08 e higher than VASP's, and no other element's differed by more."}, "notes": ["Sites are numbered by element in the order of the structure's list, and are given only where an element's atoms differ by 0.05 e or more.", "A Bader charge is not an oxidation state: in a salt it's usually smaller, and in an alloy it also counts how the atoms share the space.", "Our own script averages the atoms' charges, and gives any maximum of the density on a bond between two like atoms of a non-metal or metalloid to those atoms.", "The remaining notes are on the crystal's structure and ground state.", "Sm is calculated as trivalent, with its 4f electrons held in the core, so their moment and levels are left out. Its PAW file is pslibrary's, regenerated with an added f projector that was set by agreement with VASP.", "Sm's empty 4f level may really lie below the conduction band, and narrow the gap.", "The gap in r²SCAN is usually too narrow, unless a real 4f level lies inside it."], "values": {"mean_charges_e": {"Rb": 0.91, "Sm": 2.4, "P": 3.88, "O": -1.57}, "charges_of_unlike_sites_e": {"O1": -1.55, "O2": -1.61, "O3": -1.62, "O4": -1.56, "O5": -1.55, "O6": -1.54}, "mean_basin_volumes_Å3": {"Rb": 26.7, "Sm": 14.8, "P": 2.9, "O": 16.2}}, "structure": {"cell": {"a": 7.867, "b": 12.746, "c": 10.599, "beta": 111.23}, "sites": [["Rb", "4e", 0, 0.1869, 0.25], ["Sm", "4e", 0, 0.8784, 0.25], ["P", "8f", 0.0391, 0.3337, 0.9909], ["P", "8f", 0.2181, 0.4766, 0.4407], ["O", "8f", 0.0608, 0.2517, 0.6087], ["O", "8f", 0.0668, 0.4322, 0.908], ["O", "8f", 0.1009, 0.3741, 0.4405], ["O", "8f", 0.1454, 0.0072, 0.4203], ["O", "8f", 0.2081, 0.3045, 0.1057], ["O", "8f", 0.2236, 0.0337, 0.6767]], "relaxed_in": "r²SCAN", "starting_structure": "a measured one from the Crystallography Open Database"}, "ground_state": {"method": "r²SCAN", "program": "our DFT code", "energy_above_hull_meV_per_atom": 0, "magnetic_order_without_4f_moments": "none"}, "run_times": {"this_property": ["Our DFT code, r²SCAN single point with Bader charges (36 atoms, 100 k-points): 31 s on 16 vCPUs (AMD EPYC)."]}}